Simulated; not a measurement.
{"fragment": "CHOH", "formula": "CH2O", "face": "η₂-CuAl(001)", "about": "Part of a network of reactions for the thermal atomic layer deposition of CuAl on itself. The slab was cut from the crystal at rev-vdW-DF2's lattice (a = 12.064, b = 4.085, c = 6.914 Å), and is 11.3 Å thick, with its lowest 70% of atoms held and Al and Cu outermost. That cell is monoclinic, with β = 124.9°. In rev-vdW-DF2 it had the lowest surface energy of 43 endings of 6 low-index faces that aren't polar, each in its smallest cell, at chemical potentials midway between those of the film's equilibria with its two neighbouring solids. In rev-vdW-DF2's tests of this slab with Cl, CO and an adatom, a finer k-mesh than the energies' moved an energy of adsorption by up to 0.02 eV (1.6%), a wider cell (where the site was the same) by 0.01 eV (1.1%), and more held layers by 0.05 eV (3.6%), where the percentages are of those energies' mean size. The film is taken to be this form of the crystal, though it may grow in another, or be amorphous.", "method": "Plane-wave PAW DFT. rev-vdW-DF2 made the structures and vibrations, from starts that learned potentials proposed, and r²SCAN+rVV10, optB88-vdW and RPBE are single points on those structures. optB88-vdW is close kin to rev-vdW-DF2, so their agreement shows little, and RPBE has no dispersion, so it binds large fragments too weakly. A star marks what is adsorbed. Each fragment is alone in its cell on a clean face, where a film that grows is crowded and rough. Energies are electronic, with no zero-point energy unless they say so. The slab is Al60Cu55, with its lowest 80 atoms held, in a cell of 1.23 nm² by 27.5 Å, with a dipole correction. Its k-mesh is 2×2 shifted for structures and 3×3 shifted for energies, which are extrapolated from a Gaussian smearing of 0.2 eV. Each energy had a search for lower electronic states. rev-vdW-DF2's also tested for a magnet, and the other methods have spin only where it found one. Free molecules and solids were relaxed in rev-vdW-DF2 too, in cells and meshes of their own, and each method has one cutoff for them and the slab. Atoms count as bonded within 1.22 times the sum of their covalent radii plus 0.1 Å, and hollows of different stacking aren't told apart. Wavenumbers are with the slab held still, so by the reduced mass the stretch of a bond to one of its atoms is too low, by up to about half where that atom is much the lighter.", "search": "The learned potential PET-MAD relaxed 40 starts, which were made by docking it at random sites. It then tried 16 changes to the lowest. Another learned potential relaxed 96 more starts. DFT relaxed 5 of the proposed structures.", "known_errors": ["Against 9 binding energies of H, O and small molecules on Ru, Rh and Ir, derived from measurements, the mean absolute error was 0.33 eV (29% of the mean size) in rev-vdW-DF2, 0.49 (43%) in r²SCAN+rVV10, 0.33 (29%) in optB88-vdW and 0.29 (25%) in RPBE. In rev-vdW-DF2, all of them were too strong. RPBE's error is mostly that of NH₃ and two alkanes, which it binds too weakly or not at all. In rev-vdW-DF2, 7 differences between them of over 0.2 eV (0.61 on average) were 25% off, and 100% had the right sign. So rev-vdW-DF2 missed our pass mark (0.2 eV and 25%, with differences under 50% off and 85% right in sign). Trends between faces are barely tested. No measured case had a halogen, a precursor or a large ligand, or was on Mo or a compound.", "A random 75 early fragments were searched again, about three times as hard and from another seed. In rev-vdW-DF2 that found a state over 0.1 eV lower (3% of a mean formation energy) in 6 of them, by at most 0.8 eV. The larger ones among them had had about 50 to 65 starts on PET-MAD, where later ones have 112."], "formation_energy_eV": {"reaction": "CH4(g) + H2O(g) → CHOH* + 2 H2(g)", "rev-vdW-DF2": 1.39, "r²SCAN+rVV10": 1.65, "optB88-vdW": 1.22, "RPBE": 2.06, "range": "0.84 eV, 53% of their mean size (0.43 eV without RPBE)", "signs": "agree"}, "in_rev-vdW-DF2": {"bonded": "C to 2 Al; O to 1 Al", "bonds_to_the_slab_Å": {"C1–Al(s)": [2.04, 2.11], "O3–Al(s)": [2.0]}, "own_bonds_Å": {"C1–H2": 1.1, "C1–O3": 1.55, "O3–H4": 0.98}, "bader_charge_e": -1.5, "bader_charges_e": {"C1": -0.89, "H2": 0.02, "O3": -1.18, "H4": 0.55}, "work_function_eV": {"clean": 4.09, "with_it": 3.9}, "largest_move_of_a_slab_atom_Å": 0.55, "poses_and_their_eV_above_it_on_the_structures_mesh": [["C to 2 Al; O to 1 Al", 0.0], ["C to 2 Al; O to 1 Al", 0.04], ["C to 2 Al", 0.32], ["C to 1 Al and 1 Cu; O to 1 Al", 0.44], ["C to 2 Al and 1 Cu; O to 1 Al", 0.49]], "structure_Å": "C1 0.00 0.00 1.51; H2 -0.11 0.45 2.51; O3 0.80 -1.31 1.77; H4 0.27 -1.87 2.37; Al(s) 1.07 1.07 0.14; Al(s) -1.71 -0.32 0.32; Al(s) 1.32 -2.34 0.15"}, "run_times": ["a search for a fragment's poses with the learned potential PET-MAD (119 atoms): 193 s on 16 vCPUs (Intel Xeon).", "relaxations with a learned potential, and not DFT (119 atoms): 5 s on one shared H100.", "rev-vdW-DF2 relaxation of a slab, 6 runs (115 to 119 atoms): 81 to 249 s each on 16 vCPUs (AMD EPYC, Intel Xeon).", "rev-vdW-DF2 single point on a slab, with a search for lower electronic states, 3 runs (115 to 119 atoms): 61 to 696 s each on 16 vCPUs (AMD EPYC, Intel Xeon).", "r²SCAN+rVV10 single point on a slab, with a search for lower electronic states, 2 runs (115 to 119 atoms): 171 to 616 s each on 16 vCPUs (AMD EPYC, Intel Xeon).", "optB88-vdW single point on a slab, with a search for lower electronic states, 2 runs (115 to 119 atoms): 153 to 266 s each on 16 vCPUs (Intel Xeon).", "RPBE single point on a slab, with a search for lower electronic states, 2 runs (115 to 119 atoms): 43 to 59 s each on 16 vCPUs (AMD EPYC).", "rev-vdW-DF2 force constants of an adsorbate by finite differences in the DFT code (119 atoms): 744 s on 16 vCPUs (AMD EPYC)."]}